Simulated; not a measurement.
{"material": "amorphous Al₅₆Si₄₄ oxide", "family": "silicate glasses and oxynitrides", "design": {"base": "Si", "second": "Al", "second_percent": 56, "third": null, "third_percent": 0, "fourth": null, "fourth_percent": 0, "nitrogen": 0}, "nominal_atomic_percent": {"Al": 20.59, "O": 63.24, "Si": 16.18}, "method": "One cell of this glass, which learned potentials quenched from the melt and DFT then relaxed. One cell's values scatter about the glass's. Springs kept the hot anions from pairing. So fast a quench leaves more disorder than a real glass has, and the composition may really crystallise or unmix. VASP then calculated the cells in r²SCAN+rVV10 at one k-point, without spin. A cell counts as relaxed if no force is over 0.15 eV/Å. A learned potential proposes how the ions follow a strain or a field, and directions in which it slides are pinned. That can leave one cell's modulus a fifth too high. The moduli are Voigt's averages, an upper bound. Neighbours are counted within 1.32 times the cation's usual distance to its three nearest anions, and their means are over the cations. The mean bond length averages each kind of bond's median. The formation energy is from the elements' crystals and molecules, whose runs had their own cutoff and k-meshes, with no correction. The electrons' responses are plain r²SCAN's. The spectrum is of independent electrons on a finer mesh, with the empty bands raised by HSE06's shift. Tauc's line is fitted where α is 30,000 to 200,000 per cm, and no gap is given where it ends well below the cells' lowest transitions. The index is at 633 nm, from ε∞ in a finite field, with that spectrum's dispersion.", "check_against_measurements": {"summary": "Against measurements on dense films and bulk glasses of oxides and oxynitrides, this method's mean error, and its root-mean-square error in a change, were: density 1% low and 5% (45 cases); Young's modulus 18% low and 21% (29 cases); index 1% high and 3% (34 cases); dielectric constant κ 3% low and 37% (76 cases); Tauc gap 13% low and 23% (31 cases, and 1 with no value). Over amorphous materials of all sorts, they were 1% high and 2% for 50 bond lengths, and 1% high and 13% for 53 coordination numbers. No formation energy or thermal conductivity was compared.", "properties": {"density": {"bar": "met", "least_change_taken_as_resolved": "12%"}, "Young's modulus": {"bar": "missed, with an error in a change of 21% (23% among films), against a bar of 11% and 64% for predicting no change", "least_change_taken_as_resolved": "26%"}, "refractive index": {"bar": "missed, with an error in a change of 4.1% among films, against a bar of 3.5% and 19% for predicting no change", "least_change_taken_as_resolved": "7%"}, "dielectric constant κ": {"bar": "missed, with an error in a change of 37% (45% among films), against a bar of 15% and 90% for predicting no change", "least_change_taken_as_resolved": "45%"}, "Tauc gap": {"bar": "missed, with an error in a change of 23%, against a bar of 9% and 39% for predicting no change", "least_change_taken_as_resolved": "26%"}, "mean bond length": {"bar": "missed, with an error in a change of 2.7% among films, against a bar of 2% and 22% for predicting no change", "least_change_taken_as_resolved": "4%"}, "mean coordination number": {"bar": "missed, with an error in a change of 13% (15% among films), against a bar of 10% and 69% for predicting no change", "least_change_taken_as_resolved": "17%"}}}, "atoms_in_the_cell": {"Al": 20, "O": 62, "Si": 16}, "density_g_per_cm3": 2.694, "youngs_modulus_gpa": 105.65, "mean_coordination": 4.222, "mean_bond_length_angstrom": 1.721, "formation_energy_ev_per_atom": -3.056, "static_dielectric_constant": 5.914, "refractive_index": 1.577, "tauc_gap_ev": 6.428, "bulk_modulus_gpa": 75.236, "shear_modulus_gpa": 41.727, "electronic_dielectric_constant": 2.454, "hse06_gap_between_levels_at_gamma_ev": 5.64, "failures": [], "structure_from_the_learned_potential": {"cubic_cell_side_angstrom": 10.697, "positions_angstrom": {"Al": [[5.548, 1.579, 1.935], [4.197, 5.29, 4.292], [9.212, 8.794, 1.618], [2.566, 9.258, 8.2], [7.249, 0.508, 0.472], [0.083, 5.131, 4.601], [10.591, 1.726, 0.487], [2.671, 2.864, 8.614], [7.651, 8.29, 10.049], [7.443, 4.995, 3.627], [6.007, 5.889, 6.251], [3.666, 0.427, 10.45], [1.252, 4.927, 10.343], [10.366, 1.088, 3.324], [5.713, 10.076, 8.615], [1.659, 1.11, 5.986], [9.457, 7.266, 4.37], [1.341, 7.942, 10.501], [1.807, 7.562, 3.254], [8.485, 1.235, 8.924]], "O": [[9.273, 10.362, 2.929], [0.526, 3.504, 0.608], [8.918, 1.342, 10.649], [9.741, 5.232, 1.794], [3.276, 1.165, 5.426], [3.95, 3.813, 7.973], [0.452, 6.817, 4.084], [3.056, 6.943, 4.338], [8.773, 7.863, 2.962], [4.023, 5.261, 2.579], [0.543, 6.462, 10.188], [6.048, 5.504, 4.572], [2.27, 7.108, 1.595], [9.775, 2.455, 2.295], [0.526, 4.753, 6.206], [9.427, 7.783, 6.039], [5.215, 0.435, 0.611], [5.856, 8.5, 9.611], [5.75, 1.947, 5.357], [1.528, 10.645, 7.387], [4.294, 6.139, 6.186], [7.255, 3.274, 3.617], [0.423, 1.182, 4.819], [6.731, 2.395, 0.766], [8.01, 9.567, 0.524], [6.913, 0.484, 2.426], [0.666, 1.063, 9.751], [0.945, 9.173, 9.133], [9.708, 3.371, 7.909], [8.187, 1.128, 4.692], [1.356, 4.153, 8.779], [0.766, 4.135, 3.363], [7.927, 3.267, 6.159], [9.596, 0.23, 8.061], [4.89, 8.509, 5.204], [1.698, 9.305, 3.159], [3.975, 10.292, 8.827], [8.53, 7.197, 0.41], [4.846, 6.296, 8.731], [5.629, 4.193, 10.02], [3.052, 7.99, 9.567], [7.577, 2.902, 8.821], [2.778, 8.308, 6.775], [7.2, 9.431, 4.529], [8.182, 4.61, 10.54], [8.975, 5.5, 4.457], [4.706, 6.9, 0.635], [6.253, 9.895, 7.004], [3.801, 3.737, 4.906], [6.97, 0.368, 9.325], [6.931, 7.422, 6.417], [6.368, 4.706, 7.517], [2.596, 10.028, 0.655], [0.253, 8.929, 1.035], [8.381, 8.091, 8.513], [1.522, 2.469, 7.178], [8.599, 5.62, 7.471], [3.175, 1.977, 9.957], [2.899, 5.023, 0.164], [7.166, 5.569, 2.035], [0.712, 0.733, 1.842], [4.394, 1.91, 3.098]], "Si": [[6.321, 8.923, 5.773], [1.419, 9.961, 1.728], [0.509, 3.751, 7.422], [7.033, 3.5, 10.334], [5.076, 4.696, 8.598], [7.23, 2.431, 4.969], [0.388, 10.663, 8.609], [10.555, 3.871, 2.087], [8.387, 5.716, 1.041], [3.493, 5.99, 1.293], [8.499, 7.229, 7.198], [4.562, 7.433, 9.835], [7.827, 10.635, 3.653], [4.243, 2.211, 4.694], [8.172, 4.015, 7.568], [3.666, 7.57, 5.718]]}}, "structure_relaxed_by_dft": {"cubic_cell_side_angstrom": 10.688, "positions_angstrom": {"Al": [[5.545, 1.577, 1.932], [4.197, 5.284, 4.297], [9.207, 8.788, 1.614], [2.557, 9.25, 8.202], [7.245, 0.513, 0.471], [0.086, 5.124, 4.597], [10.576, 1.72, 0.487], [2.666, 2.858, 8.6], [7.645, 8.295, 10.042], [7.437, 4.994, 3.618], [6.014, 5.887, 6.242], [3.668, 0.422, 10.447], [1.247, 4.913, 10.337], [10.355, 1.084, 3.316], [5.703, 10.076, 8.613], [1.659, 1.102, 5.982], [9.452, 7.264, 4.366], [1.33, 7.928, 10.485], [1.806, 7.551, 3.254], [8.473, 1.242, 8.912]], "O": [[9.272, 10.35, 2.916], [0.525, 3.492, 0.606], [8.905, 1.347, 10.638], [9.748, 5.23, 1.784], [3.276, 1.154, 5.422], [3.951, 3.798, 7.958], [0.454, 6.804, 4.08], [3.052, 6.927, 4.338], [8.77, 7.857, 2.957], [4.022, 5.245, 2.585], [0.535, 6.446, 10.182], [6.046, 5.503, 4.564], [2.264, 7.089, 1.597], [9.76, 2.448, 2.292], [0.521, 4.758, 6.206], [9.425, 7.791, 6.028], [5.217, 0.429, 0.61], [5.85, 8.497, 9.605], [5.751, 1.94, 5.348], [1.526, 10.63, 7.379], [4.299, 6.128, 6.184], [7.251, 3.274, 3.606], [0.428, 1.173, 4.81], [6.721, 2.397, 0.769], [8.01, 9.568, 0.525], [6.914, 0.492, 2.422], [0.658, 1.061, 9.74], [0.935, 9.165, 9.13], [9.693, 3.37, 7.908], [8.196, 1.13, 4.685], [1.357, 4.144, 8.774], [0.771, 4.122, 3.364], [7.921, 3.271, 6.153], [9.577, 0.233, 8.04], [4.883, 8.492, 5.199], [1.697, 9.293, 3.161], [3.966, 10.273, 8.828], [8.525, 7.198, 0.406], [4.84, 6.299, 8.725], [5.62, 4.204, 10.015], [3.038, 7.981, 9.569], [7.562, 2.903, 8.815], [2.777, 8.289, 6.786], [7.192, 9.431, 4.528], [8.179, 4.61, 10.521], [8.97, 5.495, 4.449], [4.701, 6.894, 0.642], [6.232, 9.889, 7.002], [3.8, 3.734, 4.919], [6.965, 0.371, 9.316], [6.93, 7.423, 6.409], [6.37, 4.709, 7.517], [2.601, 10.018, 0.658], [0.258, 8.917, 1.032], [8.377, 8.096, 8.51], [1.516, 2.463, 7.168], [8.591, 5.627, 7.465], [3.17, 1.966, 9.94], [2.899, 5.011, 0.159], [7.168, 5.565, 2.024], [0.709, 0.732, 1.837], [4.386, 1.917, 3.092]], "Si": [[6.313, 8.92, 5.769], [1.42, 9.951, 1.727], [0.506, 3.749, 7.419], [7.021, 3.504, 10.327], [5.064, 4.696, 8.589], [7.232, 2.43, 4.96], [0.378, 10.653, 8.595], [10.547, 3.861, 2.087], [8.391, 5.716, 1.032], [3.493, 5.974, 1.297], [8.5, 7.236, 7.191], [4.555, 7.433, 9.834], [7.827, 10.626, 3.648], [4.24, 2.208, 4.691], [8.155, 4.02, 7.565], [3.658, 7.555, 5.72]]}}, "run_times": ["melt and quench on the learned potential PET-MAD-S 1.6 (with VASP's single points, to correct its pressure), 5 runs (98 atoms): 3,526 to 5,509 s each on 4 vCPUs (AMD EPYC, Intel Xeon).", "r²SCAN+rVV10 relaxation in VASP, 6 runs (98 to 103 atoms): 179 to 412 s each on 16 vCPUs (AMD EPYC, Intel Xeon).", "r²SCAN response to a field in VASP, 4 runs (98 to 103 atoms): 482 to 956 s each on 16 vCPUs (AMD EPYC, Intel Xeon).", "r²SCAN+rVV10 force constants in VASP, 4 runs (98 to 103 atoms): 470 to 578 s each on 16 vCPUs (AMD EPYC).", "r²SCAN+rVV10 elastic constants in VASP, 6 runs (98 to 103 atoms): 525 to 834 s each on 16 vCPUs (AMD EPYC).", "HSE06 levels in VASP, 4 runs (98 to 103 atoms): 80 to 139 s each on 16 vCPUs (AMD EPYC, Intel Xeon).", "r²SCAN optical spectrum in VASP, 4 runs (98 to 103 atoms): 331 to 676 s each on 16 vCPUs (AMD EPYC, Intel Xeon).", "melt and quench on the learned potential PET-MAD-S 1.6 (103 atoms): 5,330 s on 4 vCPUs (AMD EPYC)."]}